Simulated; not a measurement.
{"material": "LuZn2", "space_group": "Imma (74)", "method": "Plane-wave PAW DFT in our DFT code, on a perfect, fully ordered crystal, which may really be disordered, or stable only at another pressure or temperature. The main method, r²SCAN, relaxed it at 0 K within its space group, and searched its primitive cell for a lower electronic or magnetic state. Its Fermi surface is in r²SCAN, PBEsol, LAK (the meta-GGA of Lebeda, Aschebrock and Kümmel), HSE06 and r²SCAN with spin–orbit coupling, all from that structure and any moments, with no further search. Spin–orbit coupling is left out unless it's named. The interpolated bands were cut into sheets at a row of energies, for a thermal mean at 295 K, and Chambers's formula was summed over the electrons' semiclassical orbits on them, without magnetic breakdown. Except in any section on phonons, the scattering isn't calculated. Every state is assumed to have either the same mean free path λ or the same relaxation time, whose size then cancels from the weak-field Hall coefficient. In r²SCAN with spin–orbit coupling the sheets are the program's coarser ones, since the run with the usual ones failed. The Hall tensors for assumed scattering in r²SCAN with spin–orbit coupling, at 295 K, and any bands' parts of them, come instead from further runs, in which our own code summed the weak-field limit of Chambers's formula over the sheets' triangles, with no orbits. Those sheets were cut at the usual accuracy, though in r²SCAN with spin–orbit coupling without the program's optional refinement.", "definitions": "The Hall tensor R is that of E = (R B) × J, and is negative for electrons. Its mean is a third of its trace. The Hall density is 1/|eR|, from that mean, and counts the carriers only for a single round pocket. ρλ is the resistivity times an equal path, and its mean is that of the mean conductivity. The Hall mobility is the size of the mean R over the mean resistivity, so in an anisotropic metal it mixes directions. It's left out where the anisotropy is extreme, or puts it above the mobility for every choice of axes. The ballistic conductance is per area of the named plane. x lies along a, y in the plane of a and b, and z at right angles to both.", "tests": "Our tests, as shares of a Hall tensor's largest component (or of 0.5e-10 m³/C, if that is more), for assumed scattering: in the main method, finer meshes and sheets moved about 4,000 metals' tensors at 0 K by a median 0.3%, about one in 100 by over 10%, and the worst by 56%. Our own sum over the triangles stands in for the orbits where the usual sheets failed, where ρλ differs over tenfold between directions, or where the tensors at 0 and 295 K lie very far apart. In PBEsol, VASP with BoltzTraP2 repeated 131 cells of up to 8 atoms within a median 2.5% for equal paths and 5% for equal times, though a tenth were over about 20% off, and the worst 73%. The finer settings moved the mean transverse magnetoresistance at 100 T nm by a median 0.3% of itself and up to 20%, where it's over 0.001%. HSE06's k-mesh is twice as coarse as the others', and neither it nor the phonons' meshes were tested.", "lab_check": "Our Hall coefficients missed their lab check, which was fixed beforehand for equal paths. In 15 nonmagnetic compounds at room temperature, two of them silicides and none an aluminide, the main method's differed from the measured ones by a median 59%, with one sign wrong, and 5 of 14 elements' signs were wrong too. For equal times the compounds' differed by 57%, with no sign wrong. With the phonons' own scattering they differed by 39%, with no sign wrong, in the 14 that gave a value. Most of the measurements are of films or were read off figures, and three doubtful ones were left out. Other studies of three of our worst misses, which we looked for only afterwards, differ from those used by up to tenfold and lie nearer to ours, so these figures may overstate our errors up to twofold.", "series": ["The Lu–Zn system: Hall coefficients", "Crystals in Imma with 4 Zn and 2 X in the primitive cell: Hall coefficients", "Crystals in Imma with 2 Lu and 4 X in the primitive cell: Hall coefficients"], "doubts": ["Some of these results are doubtful; see the notes after them."], "with_the_phonons'_scattering": "Its phonons weren't calculated, so its stability is unchecked too.", "Hall_coefficient_at_295_K_for_assumed_scattering_1e-10_m3_C": {"r²SCAN": {"equal_mean_free_paths": {"field along a": -2.19, "field along b": 3.49, "field along c": 1.67, "mean": 0.99}, "equal_relaxation_times": {"field along a": -1.14, "field along b": 6.06, "field along c": 1.24, "mean": 2.05}}, "PBEsol": {"equal_mean_free_paths": {"field along a": -2.37, "field along b": 2.86, "field along c": 1.44, "mean": 0.643}, "equal_relaxation_times": {"field along a": -1.57, "field along b": 5.27, "field along c": 1.12, "mean": 1.6}}, "LAK": {"equal_mean_free_paths": {"field along a": -1.94, "field along b": 3.68, "field along c": 1.76, "mean": 1.17}, "equal_relaxation_times": {"field along a": -0.868, "field along b": 6.0, "field along c": 1.29, "mean": 2.14}}, "HSE06": {"equal_mean_free_paths": {"field along a": -2.0, "field along b": 3.98, "field along c": 1.8, "mean": 1.26}, "equal_relaxation_times": {"field along a": -0.942, "field along b": 6.4, "field along c": 1.29, "mean": 2.25}}, "r²SCAN with spin–orbit coupling": {"equal_mean_free_paths": {"field along a": -2.15, "field along b": 3.57, "field along c": 1.69, "mean": 1.04}, "equal_relaxation_times": {"field along a": -1.05, "field along b": 6.12, "field along c": 1.18, "mean": 2.08}}}, "its_mean_for_equal_paths": {"sign": "All 5 methods with a value have it positive, though they share that assumption.", "range_across_methods_1e-10_m3_C": 0.617, "as_percent_of_their_mean_size": 60.0}, "from_that_mean": {"r²SCAN": {"sign": "as of holes", "Hall_density_1e22_per_cm3": 6.31, "Hall_density_per_atom": 1.17, "Hall_mobility_for_each_nm_of_path_cm2_V_s": 0.718}, "PBEsol": {"sign": "as of holes", "Hall_density_1e22_per_cm3": 9.7, "Hall_density_per_atom": 1.79, "Hall_mobility_for_each_nm_of_path_cm2_V_s": 0.499}, "LAK": {"sign": "as of holes", "Hall_density_1e22_per_cm3": 5.35, "Hall_density_per_atom": 0.99, "Hall_mobility_for_each_nm_of_path_cm2_V_s": 0.827}, "HSE06": {"sign": "as of holes", "Hall_density_1e22_per_cm3": 4.96, "Hall_density_per_atom": 0.917, "Hall_mobility_for_each_nm_of_path_cm2_V_s": 0.888}, "r²SCAN with spin–orbit coupling": {"sign": "as of holes", "Hall_density_1e22_per_cm3": 6.02, "Hall_density_per_atom": 1.11, "Hall_mobility_for_each_nm_of_path_cm2_V_s": 0.748}}, "by_band_in_r²SCAN_for_equal_paths": {"about": "The bands near the Fermi level, upwards in energy, but for those with next to no part. Two that a screw axis sticks together on a face of the zone count as one.", "bands": [{"percent_of_the_conductivity": 19.5, "part_of_the_mean_Hall_coefficient_1e-10_m3_C": 1.21}, {"percent_of_the_conductivity": 39.3, "part_of_the_mean_Hall_coefficient_1e-10_m3_C": 1.71}, {"percent_of_the_conductivity": 36.2, "part_of_the_mean_Hall_coefficient_1e-10_m3_C": -1.08}, {"percent_of_the_conductivity": 4.9, "part_of_the_mean_Hall_coefficient_1e-10_m3_C": -0.849}]}, "magnetoresistance": {"about": "The rise of the resistivity in a field, in % and to no finer than 0.001, for equal paths. It depends only on the field times the path. A mean is over fields and currents along x, y and z. These values have no lab check.", "transverse_mean": {"r²SCAN": {"100 T nm": 1.1, "1000 T nm": 27.0}, "PBEsol": {"100 T nm": 1.4, "1000 T nm": 31.0}, "LAK": {"100 T nm": 0.96, "1000 T nm": 26.0}, "HSE06": {"100 T nm": 1.0, "1000 T nm": 27.0}, "r²SCAN with spin–orbit coupling": {"100 T nm": 1.1, "1000 T nm": 27.0}}, "longitudinal_mean": {"r²SCAN": {"100 T nm": 0.44, "1000 T nm": 10.0}, "PBEsol": {"100 T nm": 0.58, "1000 T nm": 12.0}, "LAK": {"100 T nm": 0.39, "1000 T nm": 9.4}, "HSE06": {"100 T nm": 0.41, "1000 T nm": 9.7}, "r²SCAN with spin–orbit coupling": {"100 T nm": 0.41, "1000 T nm": 9.9}}, "in_r²SCAN_at_100_T_nm": {"field along x": {"current along x": 0.35, "current along y": 0.29, "current along z": 1.4}, "field along y": {"current along x": 1.1, "current along y": 0.24, "current along z": 1.7}, "field along z": {"current along x": 1.0, "current along y": 1.0, "current along z": 0.72}}}, "Fermi_surface": {"r²SCAN": {"rho_lambda_1e-16_ohm_m2": {"along a": 11.7, "along b": 13.5, "along c": 17.4, "mean": 13.8}, "mean_speed_1e5_m_s": 6.43, "ballistic_conductance_1e15_S_m2": {"(001)": 0.45, "(100)": 0.591, "(010)": 0.531, "(110)": 0.59, "(101)": 0.572, "(011)": 0.518, "(111)": 0.568}}, "PBEsol": {"rho_lambda_1e-16_ohm_m2": {"along a": 11.0, "along b": 12.6, "along c": 15.9, "mean": 12.9}, "mean_speed_1e5_m_s": 5.97, "ballistic_conductance_1e15_S_m2": {"(001)": 0.486, "(100)": 0.629, "(010)": 0.566, "(110)": 0.63, "(101)": 0.608, "(011)": 0.555, "(111)": 0.605}}, "LAK": {"rho_lambda_1e-16_ohm_m2": {"along a": 12.0, "along b": 13.6, "along c": 17.9, "mean": 14.1}, "mean_speed_1e5_m_s": 6.63, "ballistic_conductance_1e15_S_m2": {"(001)": 0.438, "(100)": 0.577, "(010)": 0.525, "(110)": 0.577, "(101)": 0.56, "(011)": 0.508, "(111)": 0.555}}, "HSE06": {"rho_lambda_1e-16_ohm_m2": {"along a": 12.0, "along b": 13.4, "along c": 18.4, "mean": 14.2}, "mean_speed_1e5_m_s": 7.26, "ballistic_conductance_1e15_S_m2": {"(001)": 0.428, "(100)": 0.574, "(010)": 0.527, "(110)": 0.576, "(101)": 0.556, "(011)": 0.506, "(111)": 0.553}}, "r²SCAN with spin–orbit coupling": {"rho_lambda_1e-16_ohm_m2": {"along a": 11.8, "along b": 13.5, "along c": 17.4, "mean": 13.9}, "mean_speed_1e5_m_s": 6.35, "ballistic_conductance_1e15_S_m2": {"(001)": 0.448, "(100)": 0.586, "(010)": 0.528, "(110)": 0.587, "(101)": 0.568, "(011)": 0.515, "(111)": 0.564}}}, "at_0_K": {"Hall_coefficient_1e-10_m3_C": {"r²SCAN": {"equal_mean_free_paths": {"field along a": -2.25, "field along b": 3.43, "field along c": 1.67, "mean": 0.948}, "equal_relaxation_times": {"field along a": -1.15, "field along b": 6.09, "field along c": 1.24, "mean": 2.06}}}, "largest_change_of_a_component_with_finer_meshes_and_sheets_in_r²SCAN": {"equal_mean_free_paths": {"1e-10_m3_C": 0.001, "percent_of_the_largest_component": 0.0}, "equal_relaxation_times": {"1e-10_m3_C": 0.009, "percent_of_the_largest_component": 0.2}}}, "copper_calculated_likewise": {"Hall_coefficient_at_295_K_1e-10_m3_C": {"with_the_phonons'_scattering": {"r²SCAN": -0.399, "PBEsol": -0.389, "RPBE": -0.477}, "equal_mean_free_paths": {"r²SCAN": -0.357, "PBEsol": -0.358, "LAK": -0.35, "HSE06": -0.375}, "equal_relaxation_times": {"r²SCAN": -0.452, "PBEsol": -0.453, "LAK": -0.444, "HSE06": -0.472}}, "transverse_magnetoresistance_at_100_T_nm_percent": {"r²SCAN": 0.027, "PBEsol": 0.027, "LAK": 0.027, "HSE06": 0.028}}, "structure_in_r²SCAN": {"conventional_cell": {"lengths_A": [4.3536, 6.8283, 7.4672], "angles_deg": [90.0, 90.0, 90.0]}, "primitive_vectors_A": [[-2.1768, 3.4142, 3.7336], [2.1768, -3.4142, 3.7336], [2.1768, 3.4142, -3.7336]], "fractional_sites": [["Lu", 0.2774, 0.0274, 0.25], ["Lu", 0.7226, 0.9726, 0.75], ["Zn", 0.7053, 0.6659, 0.0394], ["Zn", 0.1265, 0.6659, 0.4606], ["Zn", 0.8735, 0.3341, 0.5394], ["Zn", 0.2947, 0.3341, 0.9606]]}, "notes_on_the_results": {"doubts": ["In HSE06 the program warned of a possible lower state, with a gap or unpaired spins, though true metals can get that warning too. None was searched for.", "In r²SCAN its bands' parts of the mean Hall coefficient for equal paths nearly cancel, so unequal scattering could change even its sign."]}, "run_times": ["r²SCAN relaxation of the crystal, with a search for lower electronic states, in our DFT code (6 atoms): 429 s on 32 vCPUs (AMD EPYC).", "r²SCAN Fermi sheets at 295 K, with their orbits in a magnetic field, in our DFT code (6 atoms): 621 s on 16 vCPUs (AMD EPYC 9755).", "r²SCAN Fermi sheets at 0 K, with their orbits in a magnetic field, in our DFT code, 2 runs (6 atoms): 36 to 63 s each on 16 vCPUs (AMD EPYC, Intel Xeon).", "PBEsol Fermi sheets at 295 K, with their orbits in a magnetic field, in our DFT code (6 atoms): 289 s on 16 vCPUs (AMD EPYC 9755).", "LAK Fermi sheets at 295 K, with their orbits in a magnetic field, in our DFT code (6 atoms): 395 s on 16 vCPUs (Intel Xeon).", "HSE06 Fermi sheets at 295 K, with their orbits in a magnetic field, in our DFT code (6 atoms): 366 s on 16 vCPUs (AMD EPYC 9755).", "r²SCAN with spin–orbit coupling Fermi sheets at 295 K, with their orbits in a magnetic field, in our DFT code, in which at least one calculation stopped for want of memory: 508 s on 16 vCPUs (Intel Xeon).", "r²SCAN with spin–orbit coupling Fermi sheets at 295 K, with their orbits in a magnetic field, in our DFT code (6 atoms): 167 s on 16 vCPUs (AMD EPYC 9755).", "r²SCAN with spin–orbit coupling Fermi sheets at 295 K, for the sum over their triangles, in our DFT code (6 atoms): 104 s on 16 vCPUs (AMD EPYC)."]}